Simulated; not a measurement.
{"formula": "Cd3Te2Se", "space_group": "Cc", "property": "band gap", "method": {"name": "HSE06, without phonons or spin–orbit coupling, but for the values that name the coupling", "program": "dft", "known_error": "In our tests on 150 semiconductors to which it gave 1 to 4 eV, HSE06 missed the measured gap by 0.3 eV on average, and was up to about 1 eV too narrow in ionic ones."}, "notes": ["The change that spin–orbit coupling makes to the gap is from HSE06 made self-consistent with it.", "In our tests on 16 gaps under 4 eV, HSE06 with the coupling was 0.2 eV narrower than measured on average, and it can be 1 eV narrower in an ionic crystal."], "structure": {"cell": {"a": 7.808, "b": 13.531, "c": 7.801, "beta": 109.37}, "sites": [["Cd", "4a", 0, 0.0756, 0], ["Cd", "4a", 0.0038, 0.2404, 0.5182], ["Cd", "4a", 0.0236, 0.4164, 0.0196], ["Te", "4a", 0.3831, 0.0846, 0.1373], ["Te", "4a", 0.3844, 0.2533, 0.6368], ["Se", "4a", 0.3839, 0.42, 0.138]], "relaxed_in": "r²SCAN+rVV10", "starting_structure": "a calculated one from the Alexandria database"}, "values": {"band_gap_eV": 1.47, "gap_type": "direct", "valence_top_at": "Γ", "conduction_bottom_at": "Γ", "least_direct_gap_eV": 1.47, "band_gap_with_spin_orbit_eV": 1.23, "least_direct_gap_with_spin_orbit_eV": 1.23}, "ground_state": {"method": "r²SCAN+rVV10", "program": "dft", "energy_above_hull_meV_per_atom": 7, "band_gap_eV": 1.05, "band_gap_with_spin_orbit_eV": 0.84, "magnetic_order": "none"}, "run_times": {"this_property": ["HSE06 single point, 2 runs (12 atoms): 12 s (12 k-points) and 39 s (36 k-points) on 16 vCPUs (AMD EPYC).", "HSE06+SOC single point (12 atoms, 12 k-points): 2.3 min on 16 vCPUs (Intel Xeon).", "Together these used 51 vCPU-minutes."]}}